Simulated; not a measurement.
{"material": "amorphous SiO₂/largely crystalline HfO₂ with an oxide layer of 75% La and 25% Sm", "family": "dipole layers between amorphous silica and largely crystalline hafnia", "design": {"dopant": "La", "codopant": "Sm", "share": 25}, "added_cations_1e14_per_cm2": {"La": 5.44, "Sm": 1.81}, "method": "Learned potentials made this structure. NEP89 quenched the two films, and PET-MAD relaxed them, and then, with every mass set to 25 u, melted the middle of the stack at 5000 K, held it at 3200 K for 4.5 ps, cooled it to 1400 K in 9 ps and then to 100 K, and relaxed it. r²SCAN in our DFT code at 500 eV (PAW, Γ point, dipole correction) then relaxed it for up to 12 steps, towards 0.12 eV/Å. Atoms tagged 0 stayed where the potentials put them, and those tagged 2 moved as one body. The undoped stacks' and crystalline oxides' values were calculated beforehand in our DFT code, with the same PAW files. A threshold shift is the vacuum step of a blank, which is the same stack with a layer of HfO₂, less this stack's. The learned potential is poor for open 4f shells, so it melted Y in place of Sm, and only the DFT relaxation tells the two apart. There Sm is trivalent, with its 4f electrons held in the core, so their levels are left out of the gap.", "check_against_measurements": "This method missed its check: for six elements, differences between mean shifts were 0.32 V off, where 0.25 was allowed and predicting no change gives 0.44. That supports a large change's direction, and not its size. The other quantities are unchecked. No measured shift was compared for Sm.", "limits": "There is no silicon channel, gate metal or fixed charge, and the layer was put at the interface by hand. The potentials have no explicit long-range electrostatics. PET-MAD's energies favour large dipoles more than r²SCAN's do, so it probably exaggerates differences between layers. The slab's free faces can set its gap. The melt's height is fixed by an assumed volume for each oxide, which the added thickness mostly repeats.", "note": "This is one small glass. Its step scatters from glass to glass by 0.6 to 1.2 V, depending on the layer, so only the mean of many is a prediction. A state's shares are as our DFT code divides it among the atoms, and another division would give other shares.", "caution": "Some of these results are doubtful; see the notes after them.", "zero_of_the_shifts": "The blank only adds HfO₂ to HfO₂, which should shift nothing, yet its vacuum step lies 0.26 ± 0.05 V from that of the stack with no layer, for an unknown cause. So the zero of these shifts is unsure by about that much, and those from the blank were mostly more negative than the measured ones.", "threshold_shift_of_all_cells_V": {"mean": -0.629, "standard_error": 0.072, "cells": 127, "mean_from_the_stack_with_no_layer": -0.373}, "r2SCAN": {"vacuum_step_hafnia_less_silica_eV": -0.512, "slab_gap_eV": 3.99, "highest_filled_state_shares": {"O": 0.94, "Si": 0.0, "Hf": 0.03, "La": 0.02, "Sm": 0.01}, "lowest_empty_state_shares": {"O": 0.48, "Si": 0.0, "Hf": 0.52, "La": 0.0, "Sm": 0.0}, "threshold_shift_V": -1.163, "largest_force_left_eV_per_angstrom": 0.11, "dopants": {"La": {"effective_coordination_number": 5.19, "oxygen_bond_angstrom": 2.425, "share_of_its_oxygens_on_Si": 0.32, "share_of_its_oxygens_on_Hf": 0.68}, "Sm": {"effective_coordination_number": 5.14, "oxygen_bond_angstrom": 2.291, "share_of_its_oxygens_on_Si": 0.5, "share_of_its_oxygens_on_Hf": 0.4}}, "Si_O_Si_bridges": 43, "oxygens_on_one_Si": 10, "O_O_bonds": 0}, "structure_from_the_learned_potentials": {"cell_angstrom": [10.5, 10.5, 30.0], "elements": "O O O Si O O O Si Si Si O O O O Si O O O O O O O O O O Si Si O O O Si Si O Si O O Si O O O Si Si Si O Si O O Si O O O O O O O O Si O Si O O Si Si O Si O Si Si O Si O O O Hf O O Hf O O Hf O O O Hf O O Hf Hf Hf O O Hf Hf O O O Hf Hf O O O O O O O Hf O Hf Hf Hf O O O O O O O Hf O O Hf O O Hf O Hf O O O Hf Hf O Hf O O O O O O O O Hf Hf O O O La Sm O Sm O La O O O O O La La O O O La La", "tags": "10011101101011011000001010011010111000100000101001110010001011000011011122122111111212222111221121222212211112121222111122112111111121211222212111111111111111111111", "positions_angstrom": [[10.219, 1.741, 12.892], [8.244, 7.063, 5.441], [1.873, 1.411, 7.26], [2.826, 4.312, 13.935], [1.883, 3.113, 13.316], [2.238, 6.318, 10.48], [1.326, 9.439, 7.529], [7.442, 9.305, 11.747], [9.969, 2.776, 9.884], [7.905, 9.722, 8.736], [4.084, 7.214, 18.76], [9.821, 8.393, 6.719], [6.161, 9.753, 12.611], [4.274, 3.805, 14.339], [4.308, 3.884, 6.649], [2.074, 0.886, 11.945], [8.702, 10.263, 12.1], [9.495, 9.501, 9.066], [7.973, 9.884, 5.526], [5.726, 4.216, 5.926], [7.394, 2.097, 5.793], [3.8, 10.243, 7.754], [1.981, 5.09, 15.096], [7.485, 3.846, 7.843], [7.359, 5.674, 9.787], [7.238, 3.66, 6.23], [0.405, 1.994, 7.01], [0.809, 2.837, 10.78], [7.859, 7.814, 12.198], [1.698, 5.361, 7.996], [3.402, 5.452, 11.242], [2.68, 9.256, 8.377], [3.284, 3.938, 10.663], [2.293, 9.823, 11.608], [8.844, 1.93, 10.651], [7.784, 0.582, 7.856], [1.443, 4.853, 6.466], [3.001, 4.612, 5.955], [4.877, 5.994, 10.836], [8.394, 4.509, 5.451], [8.338, 4.94, 8.7], [3.43, 1.327, 7.65], [1.965, 6.646, 8.935], [0.536, 7.417, 8.992], [4.811, 9.365, 13.427], [4.382, 4.26, 8.253], [9.5, 4.323, 9.656], [0.031, 8.687, 8.122], [7.431, 8.528, 7.698], [2.342, 9.58, 9.974], [3.668, 9.34, 12.273], [4.597, 0.046, 14.559], [0.649, 3.451, 6.373], [0.347, 5.81, 5.662], [7.124, 9.561, 10.131], [4.195, 2.248, 6.562], [9.213, 5.822, 5.977], [9.158, 5.789, 7.604], [6.258, 5.077, 10.896], [9.852, 1.128, 6.129], [2.989, 5.494, 12.778], [1.132, 2.175, 12.242], [8.248, 0.815, 6.302], [3.086, 7.684, 8.317], [8.273, 8.459, 6.282], [10.147, 2.132, 8.405], [0.833, 8.739, 14.046], [4.352, 3.351, 9.6], [3.798, 1.894, 9.122], [8.772, 1.383, 12.209], [2.287, 8.554, 14.764], [5.794, 3.57, 10.327], [9.251, 1.086, 22.283], [5.328, 9.922, 22.984], [0.602, 4.398, 19.287], [4.054, 2.78, 24.182], [5.527, 6.243, 22.671], [4.456, 9.342, 17.029], [9.564, 7.905, 21.809], [4.898, 2.694, 18.446], [4.18, 4.526, 18.062], [6.65, 2.032, 15.854], [0.81, 9.817, 20.47], [2.947, 7.806, 23.928], [8.507, 9.83, 20.254], [1.159, 4.456, 22.488], [5.421, 2.71, 22.641], [7.881, 1.043, 23.819], [0.49, 6.452, 22.471], [1.453, 6.79, 20.713], [5.998, 2.613, 20.431], [10.348, 2.607, 18.799], [2.707, 4.459, 23.791], [3.508, 9.76, 24.376], [8.922, 3.947, 21.928], [5.743, 5.452, 20.239], [0.089, 2.654, 22.748], [7.15, 0.772, 20.212], [6.126, 8.191, 23.473], [6.976, 6.03, 24.169], [3.913, 4.363, 22.146], [6.441, 4.428, 22.264], [6.754, 3.974, 18.169], [8.841, 9.564, 23.782], [1.253, 8.401, 23.018], [8.031, 3.125, 16.783], [0.663, 2.208, 20.739], [5.795, 0.222, 16.218], [7.451, 4.206, 20.36], [8.102, 7.665, 23.343], [9.86, 4.044, 17.164], [9.25, 2.713, 24.301], [8.464, 2.46, 19.654], [1.576, 2.789, 24.353], [1.677, 6.214, 24.232], [1.231, 0.797, 22.813], [6.692, 7.842, 18.762], [1.572, 8.283, 19.212], [1.31, 9.227, 17.452], [9.326, 6.69, 16.446], [10.338, 9.893, 22.22], [3.981, 7.833, 22.27], [9.215, 1.504, 17.276], [2.156, 0.961, 20.145], [6.265, 0.1, 24.559], [5.697, 5.965, 18.306], [7.262, 6.999, 21.641], [9.9, 5.049, 12.832], [7.305, 9.414, 15.912], [8.262, 7.812, 20.053], [10.176, 5.918, 18.129], [1.593, 6.554, 17.967], [8.013, 4.356, 23.666], [5.772, 9.726, 20.789], [6.544, 0.982, 22.255], [7.998, 4.347, 15.196], [6.164, 0.518, 18.457], [6.775, 2.795, 24.149], [9.406, 6.089, 23.679], [3.931, 0.984, 22.305], [4.132, 6.071, 24.19], [4.972, 9.064, 19.0], [2.806, 1.179, 23.952], [3.439, 2.476, 19.761], [1.363, 1.346, 18.361], [7.527, 1.961, 12.967], [2.751, 4.96, 19.962], [6.4, 3.432, 13.921], [1.088, 8.983, 12.371], [10.195, 5.254, 14.899], [9.96, 7.898, 18.91], [9.494, 9.612, 16.918], [4.199, 1.561, 17.0], [5.702, 6.368, 16.321], [0.197, 9.961, 14.92], [10.381, 7.424, 13.992], [8.529, 5.74, 19.461], [7.164, 7.265, 14.806], [3.386, 6.976, 16.048], [5.028, 7.956, 14.198], [6.754, 4.998, 12.398], [3.14, 9.711, 19.561], [2.43, 0.201, 16.174], [9.899, 6.751, 11.688]]}, "structure_after_r2SCAN": {"cell_angstrom": [10.5, 10.5, 30.0], "elements": "O O O Si O O O Si Si Si O O O O Si O O O O O O O O O O Si Si O O O Si Si O Si O O Si O O O Si Si Si O Si O O Si O O O O O O O O Si O Si O O Si Si O Si O Si Si O Si O O O Hf O O Hf O O Hf O O O Hf O O Hf Hf Hf O O Hf Hf O O O Hf Hf O O O O O O O Hf O Hf Hf Hf O O O O O O O Hf O O Hf O O Hf O Hf O O O Hf Hf O Hf O O O O O O O O Hf Hf O O O La Sm O Sm O La O O O O O La La O O O La La", "tags": "10011101101011011000001010011010111000100000101001110010001011000011011122122111111212222111221121222212211112121222111122112111111121211222212111111111111111111111", "positions_angstrom": [[10.21, 1.621, 12.826], [8.244, 7.063, 5.441], [1.873, 1.411, 7.26], [2.852, 4.174, 13.857], [1.701, 3.165, 13.244], [2.238, 6.302, 10.479], [1.326, 9.439, 7.529], [7.49, 9.199, 11.648], [9.953, 2.755, 9.874], [7.905, 9.722, 8.736], [4.236, 6.946, 18.462], [9.821, 8.393, 6.719], [6.24, 9.623, 12.542], [4.202, 3.425, 14.134], [4.308, 3.884, 6.649], [2.141, 0.855, 11.999], [8.792, 10.115, 11.95], [9.495, 9.501, 9.066], [7.973, 9.884, 5.526], [5.726, 4.216, 5.926], [7.394, 2.097, 5.793], [3.8, 10.243, 7.754], [2.114, 4.933, 15.075], [7.485, 3.846, 7.843], [7.364, 5.671, 9.782], [7.238, 3.66, 6.23], [0.405, 1.994, 7.01], [0.825, 2.731, 10.718], [7.901, 7.689, 11.998], [1.698, 5.361, 7.996], [3.419, 5.44, 11.226], [2.68, 9.256, 8.377], [3.276, 3.931, 10.643], [2.337, 9.808, 11.544], [8.829, 1.891, 10.611], [7.784, 0.582, 7.856], [1.443, 4.853, 6.466], [3.001, 4.612, 5.955], [4.874, 6.0, 10.782], [8.394, 4.509, 5.451], [8.338, 4.94, 8.7], [3.43, 1.327, 7.65], [1.965, 6.646, 8.935], [0.536, 7.417, 8.992], [4.848, 9.206, 13.262], [4.382, 4.26, 8.253], [9.509, 4.309, 9.633], [0.031, 8.687, 8.122], [7.431, 8.528, 7.698], [2.313, 9.652, 9.92], [3.747, 9.271, 12.069], [4.634, -0.126, 14.39], [0.649, 3.451, 6.373], [0.347, 5.81, 5.662], [7.076, 9.55, 10.084], [4.195, 2.248, 6.562], [9.213, 5.822, 5.977], [9.158, 5.789, 7.604], [6.257, 5.094, 10.893], [9.852, 1.128, 6.129], [3.077, 5.426, 12.778], [1.113, 2.098, 12.189], [8.248, 0.815, 6.302], [3.086, 7.684, 8.317], [8.273, 8.459, 6.282], [10.147, 2.132, 8.405], [0.93, 8.554, 13.845], [4.36, 3.345, 9.599], [3.798, 1.894, 9.122], [8.79, 1.229, 12.119], [2.41, 8.427, 14.493], [5.796, 3.574, 10.341], [9.426, 0.807, 21.954], [5.503, 9.644, 22.655], [0.773, 4.118, 19.001], [4.229, 2.501, 23.853], [5.702, 5.964, 22.342], [4.582, 9.08, 16.793], [9.72, 7.659, 21.47], [5.061, 2.428, 18.158], [4.343, 4.245, 17.762], [6.703, 1.804, 15.763], [0.956, 9.567, 20.145], [3.122, 7.526, 23.599], [8.678, 9.567, 19.713], [1.334, 4.177, 22.16], [5.596, 2.431, 22.312], [8.056, 0.764, 23.491], [0.665, 6.173, 22.142], [1.637, 6.518, 20.421], [6.178, 2.338, 20.115], [10.552, 2.317, 18.506], [2.882, 4.18, 23.462], [3.683, 9.481, 24.048], [9.097, 3.664, 21.597], [5.882, 5.204, 19.936], [0.264, 2.375, 22.419], [7.335, 0.496, 19.889], [6.302, 7.912, 23.144], [7.151, 5.752, 23.84], [4.089, 4.084, 21.817], [6.617, 4.15, 21.935], [6.914, 3.747, 17.91], [9.016, 9.285, 23.453], [1.428, 8.122, 22.69], [8.207, 2.806, 16.596], [0.831, 1.92, 20.43], [5.915, -0.054, 15.999], [7.608, 3.952, 20.046], [8.277, 7.386, 23.014], [10.039, 3.739, 16.905], [9.425, 2.434, 23.972], [8.615, 2.212, 19.28], [1.751, 2.51, 24.025], [1.853, 5.935, 23.903], [1.406, 0.518, 22.484], [6.848, 7.548, 18.422], [1.755, 8.022, 18.944], [1.501, 8.917, 17.18], [9.468, 6.433, 16.203], [10.514, 9.614, 21.891], [4.156, 7.554, 21.941], [9.419, 1.184, 16.994], [2.36, 0.691, 19.884], [6.44, -0.179, 24.23], [5.865, 5.685, 17.985], [7.44, 6.708, 21.314], [9.79, 4.887, 12.527], [7.399, 9.144, 15.64], [8.411, 7.532, 19.726], [10.362, 5.638, 17.854], [1.767, 6.286, 17.711], [8.188, 4.077, 23.338], [6.012, 9.405, 20.502], [6.72, 0.703, 21.926], [8.125, 4.037, 15.038], [6.298, 0.222, 18.184], [6.95, 2.516, 23.821], [9.581, 5.81, 23.35], [4.106, 0.705, 21.977], [4.307, 5.792, 23.861], [5.136, 8.772, 18.738], [2.982, 0.9, 23.623], [3.617, 2.209, 19.484], [1.575, 1.067, 18.083], [7.495, 1.691, 12.862], [2.942, 4.691, 19.649], [6.393, 3.237, 13.823], [1.132, 8.922, 12.203], [10.298, 4.94, 14.637], [10.154, 7.591, 18.653], [9.588, 9.274, 16.711], [4.296, 1.278, 16.786], [5.768, 6.06, 16.001], [0.234, 9.721, 14.724], [10.57, 7.183, 13.739], [8.68, 5.483, 19.147], [7.192, 6.998, 14.483], [3.444, 6.855, 15.891], [5.063, 7.768, 13.952], [6.706, 5.038, 12.413], [3.325, 9.441, 19.335], [2.516, 0.03, 15.953], [9.946, 6.641, 11.491]]}, "notes_on_the_results": {"known_limit": "Where our DFT code holds a lanthanide's 4f shell in the core, it uses pslibrary's PAW files with an added f projector. That projector was set by agreement with VASP, so a repeat in VASP isn't wholly independent. "}, "run_times": ["melt and quench of 2 cells with the learned potential PET-MAD, 64 runs (164 atoms): 2,258 to 6,462 s each on 4 vCPUs (AMD EPYC, Intel Xeon).", "r²SCAN relaxation in our DFT code, 128 runs (164 atoms): 135 to 974 s each on 16 vCPUs (AMD EPYC, Intel Xeon).", "HSE06 single point in our DFT code, 4 runs (164 atoms): 419 to 680 s each on 16 vCPUs (AMD EPYC, Intel Xeon)."]}